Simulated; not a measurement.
{"formula": "La3Y5O12", "space_group": "P1", "property": "large polarons", "method": {"name": "r²SCAN, by Fröhlich's model and Feynman's solution of it, from the band masses, the Born charges and the vibrations at Γ", "program": "dft", "known_error": "In our tests on six simple semiconductors and halides, the electrons' coupling lay within 20% of the value that follows from measurements in five (listed by Devreese, arXiv:cond-mat/0004497) and was half of it in CuCl (whose measured phonon we took from memory), and holes, edges of d or f bands and compounds of Pb, Bi or Po weren't tested."}, "notes": ["Masses are in electron masses, at the polar phonons' energy from each band edge, and α is the Fröhlich coupling. The model leaves out short-range forces, which can trap a carrier whatever its α.", "Here k is in the reciprocal vectors of the cell that is given.", "The remaining notes are on the crystal's structure and ground state.", "The gap in r²SCAN is typically 20 to 30% too narrow, by our tests."], "structure": {"cell": {"a": 9.408, "b": 9.441, "c": 9.445, "alpha": 109.57, "beta": 109.27, "gamma": 109.32}, "sites": [["La", "1a", 0, 0, 0], ["La", "1a", 0.0273, 0.7492, 0.2207], ["La", "1a", 0.2251, 0.9698, 0.6977], ["La", "1a", 0.2866, 0.4686, 0.254], ["La", "1a", 0.5058, 0.9419, 0.4379], ["La", "1a", 0.7777, 0.4645, 0.7449], ["Y", "1a", 0.0022, 0.4958, 0.5035], ["Y", "1a", 0.2469, 0.2236, 0.4767], ["Y", "1a", 0.2548, 0.7129, 0.9662], ["Y", "1a", 0.468, 0.6835, 0.724], ["Y", "1a", 0.5, 0.4378, 0.9396], ["Y", "1a", 0.5421, 0.2554, 0.2214], ["Y", "1a", 0.7157, 0.9709, 0.1839], ["Y", "1a", 0.7513, 0.2195, 0.9732], ["Y", "1a", 0.7532, 0.7172, 0.4664], ["Y", "1a", 0.9682, 0.1847, 0.7167], ["O", "1a", 0.0151, 0.2586, 0.9928], ["O", "1a", 0.022, 0.7472, 0.9556], ["O", "1a", 0.0258, 0.4427, 0.7256], ["O", "1a", 0.2104, 0.4478, 0.4688], ["O", "1a", 0.2231, 0.2382, 0.7197], ["O", "1a", 0.2451, 0.6814, 0.1925], ["O", "1a", 0.2619, 0.7468, 0.7418], ["O", "1a", 0.2917, 0.0027, 0.4836], ["O", "1a", 0.2969, 0.2114, 0.246], ["O", "1a", 0.4805, 0.9882, 0.1924], ["O", "1a", 0.4921, 0.1882, 0.9511], ["O", "1a", 0.4953, 0.6878, 0.9842], ["O", "1a", 0.5096, 0.4567, 0.701], ["O", "1a", 0.5253, 0.4937, 0.2019], ["O", "1a", 0.5347, 0.7277, 0.5227], ["O", "1a", 0.7065, 0.9496, 0.9294], ["O", "1a", 0.7193, 0.1854, 0.7108], ["O", "1a", 0.7424, 0.4787, 0.4911], ["O", "1a", 0.7683, 0.9591, 0.4349], ["O", "1a", 0.7707, 0.4805, 0.0073], ["O", "1a", 0.798, 0.2522, 0.2419], ["O", "1a", 0.9768, 0.9456, 0.7268], ["O", "1a", 0.98, 0.9919, 0.2482], ["O", "1a", 0.9807, 0.6994, 0.435]], "relaxed_in": "r²SCAN", "starting_structure": "a guess, made by putting other elements into another crystal's structure, and relaxing or resizing it with learned potentials"}, "values": {"electron_frohlich_coupling": 2.16, "electron_polaron_binding_meV": 153, "electron_polaron_mass_m_e": 1.0, "hole_frohlich_coupling": 6.14, "hole_polaron_binding_meV": null, "hole_polaron_mass_m_e": null, "mean_longitudinal_polar_phonon_meV": 69}, "ground_state": {"method": "r²SCAN", "program": "dft", "energy_above_hull_meV_per_atom": 26, "magnetic_order": "none"}, "notes_on_the_results": {"notes": ["ε∞ is 3.87 and ε₀ is 14.8, and 1/ε∞ − 1/ε₀, as a mean over directions, is 0.191. The longitudinal polar modes that screen most lie at about 68 meV.", "Electrons, at Γ: the conductivity mass is 0.67, and α uses ⟨√m⟩² = 0.64. Summed over the polar modes, α is 2.16, and with a mean phonon of 69 meV the length √(ħ/2mω) is 9.3 Å. The polaron is bound by 153 meV, and its mass is 1.0.", "Holes, at the zone-boundary point k = (0.5, −0.5, 0.5): the conductivity mass is 6.5, and α uses ⟨√m⟩² = 5.2. Summed over the polar modes, α is 6.14, and with a mean phonon of 69 meV the length √(ħ/2mω) is 3.3 Å. The polaron is bound by 474 meV, and its mass is 58. With the band's anisotropy, the coupling adds to the polaron's mass, to first order, as α = 6.91 would in a round band. By direction and band, the masses run from about 1.9 to 10 or more, so one mass stands for them only roughly. The polaron's binding and mass count as no value, since so strongly coupled a carrier may well trap itself and hop, which a large polaron's model doesn't describe. The conductivity mass and the polaron's mass are unsure, since they depend on how the band is interpolated and averaged between the calculated directions.", "Each band within 0.12 eV of an edge is calculated out to 0.4 Å⁻¹ from it, and interpolated smoothly between the calculated directions. The conductivity mass is from the carriers' mean squared speed in those bands, by Boltzmann's weights. Their kT is set to two fifths of the phonons' energy, so that a parabolic band's current would be carried at that energy.", "For the coupling and the range of masses, a band is taken as a parabola in each direction, which understates α and the polaron's mass where it flattens further out. Where it doesn't reach the phonons' energy, the parabola is fitted where it comes nearest to that, and is rough. In the coupling, a split-off band counts by its Boltzmann factor at 300 K, or is left out if it's over 0.04 eV away and flat in some direction. A polaron's mass is the conductivity mass times the factor that Feynman's whole solution gives for the ellipsoid that best fits its band."]}, "run_times": {"this_property": ["r²SCAN DFPT Γ-point phonons, permittivity and Born charges with their ground state (40 atoms, 3×3×3 k-mesh, further k-points of its own for the field's response): 6.9 min on 16 vCPUs (AMD EPYC).", "r²SCAN single point with band energies, 2 runs (40 atoms, 3×3×3 k-mesh, bands at 189 k-points): 91 s to 2.3 min each on 16 vCPUs (AMD EPYC).", "Together these used 2.9 vCPU-hours."]}}